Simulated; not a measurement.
{"formula": "Rb2CdU2Se6", "space_group": "C2/m", "property": "orbital make-up of the electronic states", "method": {"name": "r²SCAN+rVV10, with Löwdin's projections of the states", "program": "our DFT code", "known_error": "In our tests on 61 crystals, our DFT code and VASP agreed within 0.05 eV on a centre and 1 point on a share nine times in ten, but another choice of orbitals often changes a share by 10 to 60% of itself, and typically moves a centre by 0.1 eV, or by 0.3 for an early metal's d and 0.7 for a metal's p."}, "notes": ["Our DFT code projects the states on free atoms' orbitals, made orthogonal by Löwdin's method, and our own script averages over energy, so counts and shares are approximate.", "A shell's centre is the mean energy of the middle 80% of its filled states, over all its element's atoms, and its marks are the means around their 10% and 90% points. Its count includes its share of the bonds, so a formally empty shell has one too.", "In our tests against measurement (in arXiv:1505.05245 and arXiv:2007.11150), r²SCAN put the d states of Zn and Cd 1.6 to 3.2 eV too high.", "Energies are from the Fermi level, and states are counted down to −12 eV, or −17 for Rb 4p, Cd 4d, U 6d and Se 4p. A shell may have gaps between its marks, so its centre is a mean and needn't be a level. Weight in a distant band can pull a mark far out, and the centre too.", "In reality the 5f states of U are much changed by spin–orbit coupling and by correlation, which are left out, so their figures are only a rough guide.", "Densities of states are of both spins, and are converged to about 5%, except beside narrow peaks and in dips. Those at the Fermi level are averaged over about 0.1 eV, so beside a steep edge they take in its tail.", "The empty d shell of Rb isn't projected on, though those of Ca, Sr and Ba are. So the other atoms' figures take in part of that weight, and can read up to about a fifth higher than they would beside one of those three.", "The rest of the states lies in shells that aren't named, such as most elements' outer s, or in no orbital, as between the atoms. Most metals' empty p shells aren't projected on, so their neighbours' counts and shares take in part of that weight.", "The d shell of U is wide enough to take in part of the neighbours' states, so its weight in the filled states and at the Fermi level can be too high.", "These states are calculated without spin–orbit coupling, which would split Rb 4p and Se 4p.", "The remaining notes are on the crystal's structure and ground state.", "A partly filled 5f shell has several states in r²SCAN, and a calculation can end in one that is up to 0.1 eV per atom above the lowest, with another gap and another ranking of the magnetic orders.", "The ground state's moments on uranium are the spins alone, without the orbital moments that spin–orbit coupling brings. The real moments on uranium, and their order, may be quite different, or they may vanish.", "r²SCAN puts the filled 5f levels of uranium too high and the empty ones too low, which can close a gap, and then makes its magnetic order unreliable.", "The ground state's two gaps alone don't show whether spin–orbit coupling has inverted the bands.", "r²SCAN+rVV10 can give a metal moments that are too large, or that the real one lacks, and can choose the wrong order."], "caution": "The crystal's structure or ground state is in some doubt; see the notes after the results.", "structure": {"cell": {"a": 7.123, "b": 12.393, "c": 8.413, "beta": 105.8}, "sites": [["Rb", "4g", 0, 0.1621, 0], ["Cd", "2c", 0, 0, 0.5], ["U", "4h", 0, 0.3336, 0.5], ["Se", "4i", 0.276, 0, 0.3058], ["Se", "8j", 0.2339, 0.1708, 0.6958]], "relaxed_in": "r²SCAN+rVV10", "starting_structure": "a calculated one from the Alexandria database"}, "values": {"filled_shells": {"Rb 4p": {"electrons_per_atom": 6.0, "centre_eV": -11.71, "lower_mark_eV": -12.1, "upper_mark_eV": -11.5}, "Cd 4d": {"electrons_per_atom": 10.0, "centre_eV": -9.03, "lower_mark_eV": -9.1, "upper_mark_eV": -9.0}, "U 6d": {"electrons_per_atom": 2.4, "centre_eV": null, "lower_mark_eV": null, "upper_mark_eV": -2.2}, "U 5f": {"electrons_per_atom": 2.9, "centre_eV": -1.08, "lower_mark_eV": -2.5, "upper_mark_eV": -0.3}, "Se 4p": {"electrons_per_atom": 4.7, "centre_eV": -2.76, "lower_mark_eV": -4.1, "upper_mark_eV": -1.7}}, "states_at_the_fermi_level_per_eV_per_atom": 0.24, "mean_states_per_eV_per_atom_in_ranges_from_the_fermi_level": {"−1.5 to 0 eV": 0.25, "−0.3 to 0 eV": 0.22, "0 to 0.3 eV": 0.25, "0 to 1.5 eV": 0.79}, "shares_at_the_fermi_level_percent": {"U 5f": 80, "Se 4p": 12, "U 6d": 5, "the rest": 3}, "states_at_the_fermi_level_per_eV_per_atom_of_its_element": {"Cd 4d": 0.001, "U 6d": 0.064, "U 5f": 1.04, "Se 4p": 0.05}}, "ground_state": {"method": "r²SCAN+rVV10", "program": "our DFT code", "energy_above_hull_meV_per_atom": 26, "magnetic_order": "ferromagnetic", "kind_of_order_is_decided_in_this_method": false}, "notes_on_the_results": {"notes": ["Part of U 6d lies far down, among the s bands, which pull its lower mark down to −13.0 eV, and can pull its centre too, which comes out at −4.60 eV, so neither is given as a value.", "Within 1.5 eV of the Fermi level the density of states, per eV and atom and averaged over about 0.1 eV, is highest (2.87) at the upper end of that range. Unaveraged, it is under 0.002, as in a gap or a very light band, from about −1.43 to −0.93 eV.", "The remaining notes are on the crystal's structure and ground state.", "The magnetic order is undecided, since the lowest states are too close to rank with confidence."]}, "run_times": {"this_property": ["Our DFT code, r²SCAN+rVV10 single point with density of states (11 atoms, 180 k-points, 968-point k-mesh for the density of states, spin-polarised): 4.2 min on 16 vCPUs (Intel Xeon)."]}}